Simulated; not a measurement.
{"formula": "Ti4AgGa5", "space_group": "P4/mmm", "property": "relaxed structure and formation energy", "method": {"name": "r²SCAN", "program": "dft", "known_error": "On alloys and other crystals with few anions or none in our tests, it missed measured formation enthalpies by 0.05 eV per atom and volumes by 1.5% on average. Its competing phases and elements may have used any of our builds. Put on one zero, their energies agreed within 0.13 meV per atom in nine of ten, but about one magnetic run in fifty ended in another state."}, "notes": ["A learned potential took the relaxation's first steps, and DFT finished it. No distortion of lower symmetry was looked for, except any that an order of spins or orbitals brings, so the crystal may be unstable against one.", "The hull is built from a list of measured and predicted phases of these elements, in the same method. Most of those were relaxed by a learned potential and then loosely by DFT, which in a few left the potential's cell as it was.", "In our tests the cohesive energies of 22 transition metals missed by 0.4 eV per atom on average, and a compound carries its elements' errors in proportion.", "The states at the Fermi level are averaged over about 0.1 eV.", "A label such as Ti1 counts that element's sites, in the structure's order.", "The formation energy is relative to ω-Ti (lower in r²SCAN than its usual form), fcc Ag and α-Ga.", "Our list of phases has no other structure of this formula, so none was compared."], "structure": {"cell": {"a": 2.819, "c": 19.684}, "sites": [["Ti", "2g", 0, 0, 0.2022], ["Ti", "2g", 0, 0, 0.4003], ["Ag", "1a", 0, 0, 0], ["Ga", "1d", 0.5, 0.5, 0.5], ["Ga", "2h", 0.5, 0.5, 0.1052], ["Ga", "2h", 0.5, 0.5, 0.3016]], "relaxed_in": "r²SCAN", "before_relaxation": {"source": "a calculated one from the Alexandria database", "space_group": "P4/mmm", "cell": {"a": 2.85, "c": 19.676}, "sites": [["Ti", "2g", 0, 0, 0.2033], ["Ti", "2g", 0, 0, 0.4009], ["Ag", "1a", 0, 0, 0], ["Ga", "1d", 0.5, 0.5, 0.5], ["Ga", "2h", 0.5, 0.5, 0.1063], ["Ga", "2h", 0.5, 0.5, 0.3024]]}}, "values": {"formation_energy_eV_per_atom": -0.412, "energy_above_hull_meV_per_atom": 53, "cohesive_energy_eV_per_atom": 3.99, "band_gap_eV": 0.0, "states_at_fermi_level_per_eV_per_atom": 0.55, "unenhanced_sommerfeld_coefficient_mJ_per_K2_per_mol_of_atoms": 1.29, "density_g_per_cm3": 6.88, "volume_Å3_per_atom": 15.64, "magnetic_order": "none", "dimensions_of_bonding": 3, "is_polar": false, "nearest_neighbours_Å": {"Ti–Ga": 2.76, "Ag–Ag": 2.82}, "neighbours": {"Ti1": "8 Ga (4 at 2.76 and 4 at 2.79 Å) and 4 Ti at 2.82 Å [cuboctahedron]", "Ti2": "8 Ga (4 at 2.78 and 4 at 2.80 Å) and 4 Ti at 2.82 Å [cuboctahedron]", "Ag": "4 Ag at 2.82 Å and 8 Ga at 2.87 Å [cuboctahedron]", "Ga1": "8 Ti at 2.80 Å and 4 Ga at 2.82 Å [cuboctahedron]", "Ga2": "4 Ti at 2.76 Å, 4 Ga at 2.82 Å and 4 Ag at 2.87 Å [cuboctahedron]", "Ga3": "8 Ti (4 at 2.78 and 4 at 2.79 Å) and 4 Ga at 2.82 Å [cuboctahedron]"}, "shortest_distances_of_other_pairs_Å": {"Ti–Ag": 3.98}, "lowest_mixture_of_other_formulas": [{"formula": "Ti2Ga3", "space_group": "P4/m", "share_of_atoms": 0.5, "formation_energy_eV_per_atom": -0.507, "structure_is_from": "the Materials Project"}, {"formula": "TiGa", "space_group": "P4/mmm", "share_of_atoms": 0.4, "formation_energy_eV_per_atom": -0.527, "structure_is_from": "the Materials Project"}, {"formula": "Ag", "share_of_atoms": 0.1}], "energy_above_that_mixture_meV_per_atom": 53}, "notes_on_the_results": {"notes": ["No lower state came from starting with parallel or opposed spins. The first, coarse run had moments, which died in the relaxation."]}, "run_times": {"relaxation_and_ground_state": ["The learned potential PET-MAD, first guess at the structure, which DFT may not use (10 atoms): 11 s on 4 vCPUs (AMD EPYC).", "r²SCAN single point, 11 runs: from 9 s (10 atoms, 196 k-points, light settings) to 2.9 min (20 atoms, 98 k-points, spin-polarised, light settings) on 4 vCPUs (Intel Xeon), summing to 8.0 min.", "r²SCAN relaxation, 2 runs (10 atoms, 242 k-points, spin-polarised, 5 steps): 19 to 46 s each on 16 vCPUs (Intel Xeon).", "r²SCAN single point with band energies (10 atoms, 288 k-points, bands at 155 k-points): 13 s on 16 vCPUs (Intel Xeon).", "Together these used 54 vCPU-minutes."]}}